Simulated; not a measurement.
{"formula": "CrN", "space_group": "Immm", "property": "orbital make-up of the electronic states", "method": {"name": "r²SCAN, with Löwdin's projections of the states", "program": "our DFT code", "known_error": "In our tests on 61 crystals, our DFT code and VASP agreed within 0.05 eV on a centre and 1 point on a share nine times in ten, but another choice of orbitals often changes a share by 10 to 60% of itself, and typically moves a centre by 0.1 eV, or by 0.3 for an early metal's d and 0.7 for a metal's p."}, "notes": ["Our DFT code projects the states on free atoms' orbitals, made orthogonal by Löwdin's method, and our own script averages over energy, so counts and shares are approximate.", "A shell's centre is the mean energy of the middle 80% of its filled states, over all its element's atoms, and its marks are the means around their 10% and 90% points. Its count includes its share of the bonds, so a formally empty shell has one too.", "What a shell has below the lowest energy that is counted, as in the 2s bands of N, O and F, is left out, so its count can be short.", "Energies are from the valence-band top, and states are counted down to −12 eV. A shell may have gaps between its marks, so its centre is a mean and needn't be a level. Weight in a distant band can pull a mark far out, and the centre too.", "The shares of the highest filled and the lowest empty state are means over any states that are degenerate with them. Those within 0.3 eV can differ, since a flatter band nearby can outweigh that state.", "The rest of the states lies in shells that aren't named, such as most elements' outer s, or in no orbital, as between the atoms. Most metals' empty p shells aren't projected on, so their neighbours' counts and shares take in part of that weight.", "The remaining notes are on the crystal's structure and ground state.", "r²SCAN can choose the wrong magnetic order, or give one to a crystal that really has none."], "caution": "The crystal's structure or ground state is in some doubt; see the notes after the results.", "structure": {"cell": {"a": 2.881, "b": 2.978, "c": 4.138}, "sites": [["Cr", "2a", 0, 0, 0], ["N", "2c", 0.5, 0.5, 0]], "relaxed_in": "r²SCAN", "starting_structure": "a calculated one from the Materials Project"}, "values": {"filled_shells": {"Cr 3d": {"electrons_per_atom": 4.4, "centre_eV": -2.81, "lower_mark_eV": -5.9, "upper_mark_eV": -0.6}, "N 2p": {"electrons_per_atom": 4.3, "centre_eV": -4.52, "lower_mark_eV": -6.6, "upper_mark_eV": -1.3}}, "shares_within_0.3_eV_of_the_valence_band_top_percent": {"Cr 3d": 59, "N 2p": 37, "the rest": 4}, "shares_within_0.3_eV_of_the_conduction_band_bottom_percent": {"Cr 3d": 90, "N 2p": 8, "the rest": 2}, "shares_of_the_highest_filled_state_percent": {"Cr 3d": 55, "N 2p": 42, "the rest": 4}, "shares_of_the_lowest_empty_state_percent": {"Cr 3d": 95, "N 2p": 3, "the rest": 2}}, "ground_state": {"method": "r²SCAN", "program": "our DFT code", "energy_above_hull_meV_per_atom": 0, "magnetic_order": "antiferromagnetic"}, "notes_on_the_results": {"notes": ["The remaining notes are on the crystal's structure and ground state.", "The crystal's structure is within 0.1 Å of space group Fm-3m.", "The crystal's relaxation began in space group Pmmn with 4 atoms in the primitive cell, and ended within 0.03 Å of the higher symmetry of space group Immm.", "In its magnetic order, a distortion shifts atoms by up to 0.08 Å, which is averaged out in the structure that is given.", "Calculated moments can open a gap as narrow as this crystal's in one that is really a metal, as r²SCAN's do in TaSe₂, though a real gap may also be wider."]}, "run_times": {"this_property": ["Our DFT code, r²SCAN single point with density of states (8 atoms, 350 k-points, 2,660-point k-mesh for the density of states, spin-polarised): 18 s on 16 vCPUs (AMD EPYC)."]}}